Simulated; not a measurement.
{"series": "Knocking atoms off bare CoSi₂(111), ending in a Si–Co–Si trilayer, along the normal", "what_changes": "the kicked atoms", "about": "These values are gathered from the members' own records, and the series may have further members that aren't given here. A pair of members is compared in the methods that have both. The methods disagree on it if two put it in opposite orders, each by more than any stated margin, and it's otherwise too close to tell if one is within that margin. Signs are counted likewise. A percentage is null where the mean size is within the margin. Agreement between methods doesn't show that they're right.", "quantities": [{"quantity": "the least kick that takes it off, in eV", "methods_and_checks": ["Molecular dynamics in r²SCAN in VASP, on few k-points, with each threshold found to within 3%. Where surfaces are compared, each has one site, chosen for its few bonds to the host, and beside a foreign atom if any is. It needn't be the easiest site. A group's atoms all get the same velocity, and the threshold for a recoil of just one of them could be quite different. A sample was searched again in other functionals. Three thresholds in r²SCAN were checked against electron-beam damage. A threshold's largest part is the energy to free an atom, which was checked by 24 elements' cohesive energies, without zero-point or spin–orbit terms. In r²SCAN those are a mean of 0.36 eV (6%) off, and the differences between elements 0.51 eV (25%), of which 94% have the right sign. The three thresholds meet the marks that were set beforehand, and those differences miss theirs, of 20%. Neither check has a surface of this sort, so it's unchecked."], "members": [{"member": "Co from atom 63, with 7 bonds to Si", "r²SCAN": 7.07}, {"member": "Si from atom 72, with 6 bonds to Co and Si", "r²SCAN": 6.8}]}, {"quantity": "the frozen removal energy, in eV", "methods_and_checks": ["In VASP, on few k-points. The energy to take the kicked atoms far away with every atom frozen, theirs and the slab's, as single points on the r²SCAN structure. The slab and the free atoms are each neutral, and each the lowest that a few starting spins led to. The other methods start from r²SCAN's electronic states, and only rVV10 has long-range dispersion. Nothing relaxes, so it's more than a desorption energy. It can't be measured."], "members": [{"member": "Co from atom 63, with 7 bonds to Si", "r²SCAN": 6.38, "r²SCAN+rVV10": 6.6, "PBEsol": 7.75, "RPBE": 5.97}, {"member": "Si from atom 72, with 6 bonds to Co and Si", "r²SCAN": 6.19, "r²SCAN+rVV10": 6.42, "PBEsol": 6.65, "RPBE": 5.4}], "agreement": {"margin": 0.1, "all methods": {"on_each_member's_sign": {"agree": 2, "disagree": 0}, "on_each_pair's_order": {"agree": 1, "disagree": 0}}, "r²SCAN+rVV10 against r²SCAN": {"on_each_member's_sign": {"agree": 2, "disagree": 0}, "on_each_pair's_order": {"agree": 1, "disagree": 0}, "mean_difference": 0.225, "mean_absolute_difference_as_percent_of_the_mean_size": 3.6, "mean_absolute_difference_in_changes_between_members_as_percent_of_their_mean_size": 5.3}, "PBEsol against r²SCAN": {"on_each_member's_sign": {"agree": 2, "disagree": 0}, "on_each_pair's_order": {"agree": 1, "disagree": 0}, "mean_difference": 0.915, "mean_absolute_difference_as_percent_of_the_mean_size": 14.6, "mean_absolute_difference_in_changes_between_members_as_percent_of_their_mean_size": 478.9}, "RPBE against r²SCAN": {"on_each_member's_sign": {"agree": 2, "disagree": 0}, "on_each_pair's_order": {"agree": 1, "disagree": 0}, "mean_difference": -0.6, "mean_absolute_difference_as_percent_of_the_mean_size": 9.5, "mean_absolute_difference_in_changes_between_members_as_percent_of_their_mean_size": 200.0}}}]}